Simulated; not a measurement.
{"formula": "Mg2Ag3Ga", "space_group": "Cmmm", "property": "relaxed structure and formation energy", "method": {"name": "r²SCAN", "program": "dft", "known_error": "On alloys and other crystals with few anions or none in our tests, it missed measured formation enthalpies by 0.05 eV per atom and volumes by 1.5% on average. Its competing phases and elements may have used any of our builds. Put on one zero, their energies agreed within 0.13 meV per atom in nine of ten, but about one magnetic run in fifty ended in another state."}, "notes": ["The hull is built from a list of measured and predicted phases of these elements, in the same method. Most of those were relaxed by a learned potential and then loosely by DFT, which in a few left the potential's cell as it was.", "In our tests the cohesive energies of 22 transition metals missed by 0.4 eV per atom on average, and a compound carries its elements' errors in proportion.", "The states at the Fermi level are averaged over about 0.1 eV.", "A label such as Ag1 counts that element's sites, in the structure's order.", "The formation energy is relative to hcp Mg, fcc Ag and α-Ga."], "values": {"formation_energy_eV_per_atom": -0.131, "energy_above_hull_meV_per_atom": 26, "cohesive_energy_eV_per_atom": 2.61, "band_gap_eV": 0.0, "states_at_fermi_level_per_eV_per_atom": 0.23, "unenhanced_sommerfeld_coefficient_mJ_per_K2_per_mol_of_atoms": 0.53, "density_g_per_cm3": 7.02, "volume_Å3_per_atom": 17.43, "magnetic_order": "none", "dimensions_of_bonding": 3, "is_polar": false, "nearest_neighbours_Å": {"Mg–Ag": 2.81, "Ag–Ga": 2.83}, "neighbours": {"Mg": "8 Ag (2 at 2.81, 4 at 2.85 and 2 at 2.89 Å), 2 Ga at 3.07 Å and 2 Mg at 3.16 Å", "Ag1": "4 Mg at 2.81 Å, 4 Ga at 2.85 Å and 4 Ag at 3.09 Å [cuboctahedron]", "Ag2": "2 Ga at 2.83 Å, 6 Mg (4 at 2.85 and 2 at 2.89 Å) and 4 Ag (2 at 3.09 and 2 at 3.12 Å) [cuboctahedron]", "Ga": "8 Ag (4 at 2.83 and 4 at 2.85 Å) and 4 Mg at 3.07 Å [cuboctahedron]"}, "shortest_distances_of_other_pairs_Å": {"Ga–Ga": 3.62}, "lowest_mixture_of_other_formulas": [{"formula": "MgAgGa", "space_group": "P-62m", "share_of_atoms": 0.5, "formation_energy_eV_per_atom": -0.156, "structure_is_by_analogy": true}, {"formula": "MgAg3", "space_group": "Cmcm", "share_of_atoms": 0.333, "formation_energy_eV_per_atom": -0.13, "structure_is_by_analogy": true}, {"formula": "MgAg", "space_group": "Pm-3m", "share_of_atoms": 0.167, "formation_energy_eV_per_atom": -0.211, "structure_is_from": "the Materials Project"}], "energy_above_that_mixture_meV_per_atom": 26}, "structure": {"cell": {"a": 4.391, "b": 13.142, "c": 3.624}, "sites": [["Mg", "4i", 0, 0.3366, 0], ["Ag", "2c", 0.5, 0, 0.5], ["Ag", "4j", 0, 0.1656, 0.5], ["Ga", "2a", 0, 0, 0]], "relaxed_in": "r²SCAN", "before_relaxation": {"source": "a calculated one from the Alexandria database", "space_group": "Cmmm", "cell": {"a": 4.301, "b": 12.721, "c": 3.955}, "sites": [["Mg", "4i", 0, 0.339, 0], ["Ag", "2c", 0.5, 0, 0.5], ["Ag", "4j", 0, 0.1677, 0.5], ["Ga", "2a", 0, 0, 0]]}}, "notes_on_the_results": {"notes": ["DFT reaches this structure both by itself and after a learned potential has taken the relaxation's first steps. No distortion of lower symmetry was looked for, except any that an order of spins or orbitals brings, so the crystal may be unstable against one.", "Another structure of this formula, one from Alexandria in space group P2/m, lies 2 meV per atom below the crystal, which counts as a tie, and has nearly the same volume.", "No lower state came from starting with parallel spins."]}, "run_times": {"relaxation_and_ground_state": ["The learned potential PET-MAD, first guess at the structure, which DFT may not use (6 atoms): 11 s on 4 vCPUs (AMD EPYC).", "r²SCAN single point, 6 runs (6 atoms): from 6 s (288 k-points, light settings) to 30 s (288 k-points, spin-polarised, light settings) on 4 vCPUs, summing to 91 s.", "r²SCAN relaxation, 2 runs (6 atoms, 6 steps): 13 s (160 k-points) and 21 s (336 k-points) on 4 vCPUs (Intel Xeon).", "r²SCAN relaxation (6 atoms, 864 k-points, 9 steps): 13 s on 16 vCPUs (AMD EPYC).", "r²SCAN single point with band energies (6 atoms, 432 k-points, bands at 351 k-points): 4 s on 16 vCPUs (AMD EPYC).", "Together these used 14 vCPU-minutes."]}}